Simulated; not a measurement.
{"formula": "Na4Sc3CrSe8", "space_group": "R-3m", "property": "altermagnetism and spin splitting", "method": {"name": "r²SCAN", "program": "dft", "known_error": "Its classing of a given order agreed with a second analysis for all 137 antiferromagnets in our tests, so it is as sure as the calculated order and structure."}, "notes": ["These values belong to the calculated collinear order, which may well not be the real one, and another order would have others.", "The remaining notes are on the crystal's structure and ground state.", "r²SCAN can choose the wrong magnetic order, or give one to a crystal that really has none."], "caution": "The crystal's structure or ground state is in some doubt; see the notes after the results.", "values": {"is_altermagnet": false, "largest_spin_moment_within_a_sphere_μB": 2.99}, "structure": {"cell": {"a": 7.767, "c": 20.613}, "sites": [["Na", "3a", 0, 0, 0], ["Na", "9e", 0.5, 0, 0], ["Sc", "9d", 0.5, 0, 0.5], ["Cr", "3b", 0, 0, 0.5], ["Se", "6c", 0, 0, 0.2402], ["Se", "18h", 0.161, 0.839, 0.5715]], "relaxed_in": "r²SCAN", "starting_structure": "a calculated one from the Alexandria database"}, "ground_state": {"method": "r²SCAN", "program": "dft", "energy_above_hull_meV_per_atom": 17, "magnetic_order": "antiferromagnetic"}, "notes_on_the_results": {"notes": ["In the calculated order, spins are opposed in 2/3 of the Cr–Cr pairs at 7.77 Å and in 2/3 at 8.20 Å. The real crystal's pattern can be another.", "It isn't an altermagnet, since a translation takes one spin's atoms to the other's, which makes the two spins' bands the same at every k-point. None of the orders that were searched is one.", "The remaining notes are on the crystal's structure and ground state.", "Without a U, the gap in r²SCAN of a compound with moments on an open d shell can be several times too narrow."]}}